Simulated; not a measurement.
{"formula": "PdAu3Ga3", "space_group": "C2/m", "property": "relaxed structure and formation energy", "method": {"name": "r²SCAN", "program": "our DFT code", "known_error": "On alloys and other crystals with few anions or none in our tests, it missed measured formation enthalpies by 0.05 eV per atom and volumes by 1.5% on average. Its competing phases and elements may have used any of our builds. Put on one zero, their energies agreed within 0.13 meV per atom in nine of ten, but about one magnetic run in fifty ended in another state."}, "notes": ["A learned potential took the relaxation's first steps, and DFT finished it. No distortion of lower symmetry was looked for, except any that an order of spins or orbitals brings, so the crystal may be unstable against one.", "The values with spin–orbit coupling rest on a further run, with no atom moved. All the others leave it out. In our tests on six compounds, our DFT code and VASP differed by 0.01 eV per atom on average in the coupling's effect on the formation energy.", "The hull is built from a list of measured and predicted phases of these elements, in the same method. Most of those were relaxed by a learned potential and then loosely by DFT, which in a few left the potential's cell as it was.", "In our tests the cohesive energies of 22 transition metals missed by 0.4 eV per atom on average, and a compound carries its elements' errors in proportion.", "The states at the Fermi level are averaged over about 0.1 eV.", "A label such as Au1 counts that element's sites, in the structure's order.", "The formation energy is relative to fcc Pd (ferromagnetic in r²SCAN, unlike the real metal; the moments lower that metal by about 10 meV per Pd atom), fcc Au and α-Ga.", "Our list of phases has no other structure of this formula, so none was compared."], "values": {"formation_energy_eV_per_atom": -0.227, "energy_above_hull_meV_per_atom": 94, "cohesive_energy_eV_per_atom": 3.5, "band_gap_eV": 0.0, "states_at_fermi_level_per_eV_per_atom": 0.24, "unenhanced_sommerfeld_coefficient_mJ_per_K2_per_mol_of_atoms": 0.57, "density_g_per_cm3": 11.76, "volume_Å3_per_atom": 18.28, "magnetic_order": "none", "formation_energy_with_spin_orbit_eV_per_atom": -0.238, "band_gap_with_spin_orbit_eV": 0.0, "states_at_fermi_level_with_spin_orbit_per_eV_per_atom": 0.24, "dimensions_of_bonding": 3, "is_polar": false, "nearest_neighbours_Å": {"Pd–Ga": 2.47, "Au–Ga": 2.53}, "neighbours": {"Pd": "5 Ga at 2.47 to 2.72 Å and 4 Au (1 at 2.85 and 3 at 2.89 Å)", "Au1": "6 Ga (2 at 2.60, 2 at 2.71 and 2 at 2.79 Å) and 2 Au at 2.68 Å", "Au2": "6 Ga (2 at 2.60, 2 at 2.85 and 2 at 3.19 Å), 2 Au at 2.68 Å and 2 Pd at 2.89 Å", "Au3": "3 Ga (1 at 2.53 and 2 at 2.70 Å), 2 Au at 2.73 and 2.83 Å and 2 Pd at 2.85 and 2.89 Å", "Ga1": "5 Au (1 at 2.53, 2 at 2.79 and 2 at 2.85 Å) and 3 Pd (1 at 2.60, 1 at 2.69 and 1 at 2.72 Å)", "Ga2": "1 Pd at 2.47 Å, 5 Au (4 at 2.60 to 2.71 and 1 at 3.19 Å) and 2 Ga at 3.20 and 3.27 Å"}, "shortest_distances_of_other_pairs_Å": {"Pd–Pd": 3.83}, "lowest_mixture_of_other_formulas": [{"formula": "Au3Ga2", "space_group": "Pnma", "share_of_atoms": 0.714, "formation_energy_eV_per_atom": -0.187, "structure_is_from": "Alexandria"}, {"formula": "PdGa", "space_group": "P2_13", "share_of_atoms": 0.286, "formation_energy_eV_per_atom": -0.656, "structure_is_from": "the Materials Project"}], "energy_above_that_mixture_meV_per_atom": 94}, "structure": {"cell": {"a": 7.897, "b": 12.238, "c": 5.36, "beta": 98.77}, "sites": [["Pd", "4i", 0.1898, 0, 0.3165], ["Au", "4g", 0, 0.1855, 0], ["Au", "4h", 0, 0.1771, 0.5], ["Au", "4i", 0.4531, 0, 0.744], ["Ga", "4i", 0.1419, 0, 0.8086], ["Ga", "8j", 0.169, 0.3278, 0.7736]], "relaxed_in": "r²SCAN", "before_relaxation": {"source": "a calculated one from the Alexandria database", "space_group": "C2/m", "cell": {"a": 7.929, "b": 12.511, "c": 5.42, "beta": 98.34}, "sites": [["Pd", "4i", 0.1885, 0, 0.3189], ["Au", "4g", 0, 0.1879, 0], ["Au", "4h", 0, 0.1751, 0.5], ["Au", "4i", 0.4538, 0, 0.7446], ["Ga", "4i", 0.1425, 0, 0.8144], ["Ga", "8j", 0.1688, 0.328, 0.7632]]}}, "notes_on_the_results": {"notes": ["No lower state came from starting with parallel spins.", "Its electrons could fill whole bands, but these overlap the next by at least 1.64 eV."]}, "run_times": {"relaxation_and_ground_state": ["The learned potential PET-MAD, first guess at the structure, which DFT may not use (14 atoms): 12 s on 4 vCPUs (Intel Xeon).", "Our DFT code, r²SCAN single point, 2 runs (14 atoms): 27 s (150 k-points, light settings) and 36 s (36 k-points, spin-polarised) on 4 vCPUs (Intel Xeon).", "Our DFT code, r²SCAN single point, 3 runs (14 atoms): from 12 s (384 k-points) to 22 s (150 k-points, spin-polarised, light settings) on 16 vCPUs, summing to 54 s.", "Our DFT code, r²SCAN relaxation, 2 runs (14 atoms): 19 s (384 k-points, 4 steps) and 34 s (160 k-points, 7 steps) on 16 vCPUs.", "Our DFT code, r²SCAN single point with band energies (14 atoms, 200 k-points, bands at 265 k-points): 15 s on 16 vCPUs (AMD EPYC).", "Our DFT code, r²SCAN single point with density of states (14 atoms, 80 k-points, 640-point k-mesh for the density of states): 12 s on 16 vCPUs (AMD EPYC).", "Our DFT code, r²SCAN+SOC single point with density of states (14 atoms, 80 k-points, 640-point k-mesh for the density of states): 2.6 min on 16 vCPUs (Intel Xeon).", "Together these used 82 vCPU-minutes."]}}